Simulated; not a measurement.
{"step": "SiCl2N(C(CH3)(NCH3))(CH3)* → SiClN(C(CH3)(NCH3))(CH3)* + Cl*", "face": "CoSi(100)", "about": "Part of a network of reactions for the thermal atomic layer deposition of CoSi on itself. The slab was cut from the crystal at rev-vdW-DF2's lattice (a = 4.419 Å), and is 7.5 Å thick, with its lowest 50% of atoms held and Co and Si outermost. In rev-vdW-DF2 it had the lowest surface energy, by only 1 to 3%, of 29 endings of 6 low-index faces that aren't polar, each in its smallest cell, at chemical potentials midway between those of the film's equilibria with its two neighbouring solids. In rev-vdW-DF2's tests of this slab with Cl, CO and an adatom, a finer k-mesh than the energies' moved an energy of adsorption by up to 0.008 eV (0.5%), a wider cell (where the site was the same) by 0.005 eV (0.3%), and more held layers by 0.01 eV (0.7%), where the percentages are of those energies' mean size. The clean slab has no moment in rev-vdW-DF2, but r²SCAN+rVV10 has a magnetic state that is 20 meV an atom lower, which isn't used.", "method": "Plane-wave PAW DFT in our DFT code. rev-vdW-DF2 made the structures and vibrations, from starts that learned potentials proposed, and r²SCAN+rVV10, optB88-vdW and RPBE are single points on those structures. optB88-vdW is close kin to rev-vdW-DF2, so their agreement shows little, and RPBE has no dispersion, so it binds large fragments too weakly. A star marks what is adsorbed. Each fragment is alone in its cell on a clean face, where a film that grows is crowded and rough. Energies are electronic, with no zero-point energy unless they say so. The slab is Co48Si48, with its lowest 48 atoms held, in a cell of 1.17 nm² by 25 Å, with a dipole correction. Its k-mesh is 2×2 shifted for structures and 3×3 for energies, which are extrapolated from a Gaussian smearing of 0.2 eV. Each energy had a search for lower electronic states. rev-vdW-DF2's also tested for a magnet, and the other methods have spin only where it found one. Wavenumbers are with the slab held still, so by the reduced mass the stretch of a bond to one of its atoms is too low, by up to about half where that atom is much the lighter. Reactants and products are each at their lowest found, and apart, from runs that aren't among those timed here. Atoms count as bonded within 1.22 times the sum of their covalent radii plus 0.1 Å, and hollows of different stacking aren't told apart.", "search": "The learned potential PET-MAD began 18 scans and 40 guesses with the bonds half made, and refined the lowest, which it also tried at 24 other places. Another learned potential climbed from 32 copies of the lowest tops. DFT tried 4 of the lowest paths, and a lower one may exist. Moves between sites and conformers are taken to be faster than the step. One calculator jumped between all these structures, which is the likely cause of any warning on its trajectory's energy.", "known_errors": ["Against 15 barriers of small molecules on Ru, Rh, Ir and NiAl, derived from measurements (three are those of functionals that match molecular beams, one of them RPBE), the mean absolute error was 0.41 eV (46% of the mean size) in rev-vdW-DF2, 0.50 (55%) in r²SCAN+rVV10, 0.35 (39%) in optB88-vdW and 0.16 (18%) in RPBE. On average rev-vdW-DF2 put the 7 from the gas 0.56 eV (77%) too low, the 5 splittings on the surface 0.29 eV (31%) too low and the 3 recombinations 0.28 eV (22%) too high. In rev-vdW-DF2, 29 differences between them of over 0.2 eV (0.87 on average) were 58% off, and 86% had the right sign. So rev-vdW-DF2 missed our pass mark (0.2 eV and 25%, with differences under 50% off and 85% right in sign). RPBE met it. Trends between faces are barely tested. No measured case had a halogen, a precursor or a large ligand, or was on Mo or a silicide.", "A random 162 steps were searched again on PET-MAD alone, about three times as hard and from another seed. In rev-vdW-DF2 its top was over 0.1 eV lower (about 14% of a typical barrier) in 24, and that much higher in 11. Only 10 of the lower ones were converged saddles that lead to the products, and those were at most 0.5 eV lower.", "As a test of the program alone, VASP made r²SCAN+rVV10 single points on the same structures for 1099 steps of smaller fragments without spin. Its barriers differed from our DFT code's by a mean 0.004 eV (0.6% of their mean size), and by at most 0.03."], "outcome": "The top is a saddle that was converged on DFT's forces, with a negative curvature along its mode. DFT relaxations from its two sides gave the structures before and after it. Those could stop at 0.05 eV/Å, so either may be a shelf and no true minimum.", "top_above_the_reactants_eV": {"rev-vdW-DF2": 0.71, "r²SCAN+rVV10": 0.77, "optB88-vdW": 0.72, "RPBE": 0.79, "range": "0.08 eV, 11% of their mean size (0.06 eV without RPBE)"}, "reaction_energy_eV": {"rev-vdW-DF2": 0.43, "r²SCAN+rVV10": 0.36, "optB88-vdW": 0.57, "RPBE": 0.46, "range": "0.21 eV, 46% of their mean size (0.21 eV without RPBE)", "signs": "agree"}, "rates": {"about": "By transition-state theory, at kT/h over the highest in free energy of the top and the two sides, with no tunnelling, diffusion or count of equivalent paths. Where two fragments meet, a constant is per site, and is to be multiplied by both coverages. The adsorbate's atoms vibrate harmonically on a rigid slab, with imaginary modes and those under 50 cm⁻¹ raised to that, which understates the entropy of what is loosely bound.", "°C": [200, 300, 400], "forward": {"rev-vdW-DF2_zero_point_change_to_the_top_eV": -0.04, "rev-vdW-DF2_prefactor_over_the_top_at_300_°C_per_s": "1.1e+13", "log10_rate_constant_per_s": {"rev-vdW-DF2": [5.9, 7.2, 8.1], "r²SCAN+rVV10": [5.2, 6.6, 7.6], "optB88-vdW": [5.7, 7.1, 8.0], "RPBE": [5.0, 6.5, 7.5], "range": [0.9, 0.7, 0.6], "range_without_RPBE": [0.7, 0.6, 0.5]}}, "backward": {"rev-vdW-DF2_zero_point_change_to_the_top_eV": -0.02, "rev-vdW-DF2_prefactor_over_the_top_at_300_°C_per_s": "3.6e+12", "log10_rate_constant_per_s": {"rev-vdW-DF2": [9.8, 10.3, 10.6], "r²SCAN+rVV10": [8.4, 9.2, 9.7], "optB88-vdW": [11.2, 11.4, 11.6], "RPBE": [9.3, 9.8, 10.3], "range": [2.8, 2.2, 1.9], "range_without_RPBE": [2.8, 2.2, 1.9]}}}, "in_rev-vdW-DF2": {"apart": {"SiCl2N(C(CH3)(NCH3))(CH3)*": "N to 1 Co; N to 1 Si; Si to 1 Co and 1 Si", "SiClN(C(CH3)(NCH3))(CH3)*": "N to 1 Co; N to 1 Si; Si to 2 Co and 2 Si", "Cl*": "Cl to 1 Co and 1 Si"}, "along_the_path": {"before": {"eV_against_the_top_on_the_structures_mesh": -0.38, "parting_Si16–Cl17_Å": 2.23, "bonded": "N to 1 Co; N to 1 Si; Si to 1 Co and 1 Si; Cl to 1 Co"}, "top": {"eV_against_the_top_on_the_structures_mesh": 0.0, "parting_Si16–Cl17_Å": 3.49, "bonded": "N to 1 Co; N to 1 Si; Si to 1 Co and 1 Si; Cl to 1 Co"}, "after": {"eV_against_the_top_on_the_structures_mesh": -0.03, "parting_Si16–Cl17_Å": 4.24, "bonded": "N to 1 Co; N to 1 Si; Si to 1 Co and 1 Si; Cl to 1 Co"}}, "at_the_top": {"bonds_to_the_slab_Å": {"N5–Co(s)": [1.94], "N11–Si(s)": [2.09], "Si16–Co(s)": [2.09], "Si16–Si(s)": [2.69], "Cl17–Co(s)": [2.23]}, "own_bonds_Å": {"C1–N5": 1.47, "N5–C6": 1.3, "C6–C7": 1.5, "C6–N11": 1.45, "N11–C12": 1.5, "N11–Si16": 1.9, "Si16–Cl18": 2.09}, "bader_charge_e": -0.55, "bader_charges_e": {"C1": 0.29, "N5": -1.09, "C6": 0.9, "C7": 0.01, "N11": -1.45, "C12": 0.25, "Si16": 1.49, "Cl17": -0.58, "Cl18": -0.73}, "work_function_eV": {"clean": 4.79, "with_it": 4.08}, "d_band_centre_of_the_bonded_atoms_when_clean_eV": -1.05, "largest_move_of_a_slab_atom_Å": 0.16, "wavenumbers_cm-1": "51i 48 60 82 90 106 109 137 155 167 179 196 220 228 237 251 275 305 358 401 437 541 571 577 648 784 929 976 997 1036 1071 1095 1115 1134 1203 1352 1376 1394 1410 1414 1422 1432 1437 1450 1556 2927 2930 2944 2987 2998 3002 3040 3059 3072", "structure_Å": "C1 0.00 0.00 2.59; H2 -0.05 -0.39 3.62; H3 0.67 -0.63 2.00; H4 0.42 1.02 2.62; N5 -1.33 0.02 1.96; C6 -2.30 0.47 2.69; C7 -2.13 0.94 4.10; H8 -1.41 1.77 4.15; H9 -3.08 1.29 4.52; H10 -1.74 0.14 4.74; N11 -3.64 0.42 2.15; C12 -4.31 -0.79 2.73; H13 -5.33 -0.86 2.33; H14 -4.37 -0.69 3.83; H15 -3.73 -1.68 2.46; Si16 -4.62 2.04 2.03; Cl17 -7.55 0.15 2.21; Cl18 -5.32 2.44 3.95; Co(s) -1.41 -0.43 0.07; Si(s) -3.57 0.52 0.06; Co(s) -4.61 2.68 0.04; Co(s) -7.71 -0.41 0.06"}}, "run_times": ["a search for a fragment's poses with the learned potential PET-MAD (114 atoms): 1,195 s on 16 vCPUs (Intel Xeon).", "a search for a step's saddles with the learned potential PET-MAD (114 atoms): 760 s on 16 vCPUs (AMD EPYC).", "rev-vdW-DF2 search for a saddle and its ends in our DFT code, with the learned potential PET-MAD choosing the steps, 2 runs (114 atoms): 408 to 1,254 s each on 16 vCPUs (AMD EPYC).", "rev-vdW-DF2 relaxation of a slab in our DFT code (96 atoms): 26 s on 16 vCPUs (AMD EPYC).", "rev-vdW-DF2 single point on a slab in our DFT code, with a search for lower electronic states, 3 runs (96 to 114 atoms): 18 to 608 s each on 16 vCPUs (AMD EPYC).", "r²SCAN+rVV10 single point on a slab in our DFT code, with a search for lower electronic states, 2 runs (96 to 114 atoms): 166 to 173 s each on 16 vCPUs (AMD EPYC).", "optB88-vdW single point on a slab in our DFT code, with a search for lower electronic states, 2 runs (96 to 114 atoms): 42 to 150 s each on 16 vCPUs (AMD EPYC, Intel Xeon).", "RPBE single point on a slab in our DFT code, with a search for lower electronic states, 2 runs (96 to 114 atoms): 36 to 58 s each on 16 vCPUs (AMD EPYC).", "searches for saddles and their ends with a learned potential, and not DFT (114 atoms): 46 s on one shared H100.", "rev-vdW-DF2 force constants of an adsorbate by finite differences in our DFT code, 3 runs (114 atoms): 654 to 1,170 s each on 16 vCPUs (AMD EPYC)."]}